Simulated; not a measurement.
{"formula": "TlCuThSe3", "space_group": "Cmcm", "property": "Bader charges", "method": {"name": "r²SCAN+rVV10, with Bader's analysis of the density", "program": "our DFT code", "known_error": "In our tests on over 100 crystals, our DFT code's and VASP's mean charges of an element differed by 0.01 e in the median, and by about 0.3 e at most, in perchlorates, where our DFT code's match a calculation with all the electrons."}, "notes": ["A Bader charge is not an oxidation state: in a salt it's usually smaller, and in an alloy it also counts how the atoms share the space.", "Our own script averages the atoms' charges, and gives any maximum of the density on a bond between two like atoms of a non-metal or metalloid to those atoms.", "The values leave out spin–orbit coupling.", "The remaining notes are on the crystal's structure and ground state.", "r²SCAN+rVV10 puts Cu's and Ag's filled d levels too high, so such a compound's gap is typically 0.6 to 1.1 eV too narrow, and can close."], "structure": {"cell": {"a": 4.173, "b": 14.232, "c": 10.887}, "sites": [["Tl", "4c", 0, 0.2518, 0.25], ["Cu", "4c", 0, 0.5343, 0.25], ["Th", "4a", 0, 0, 0], ["Se", "4c", 0, 0.9328, 0.25], ["Se", "8f", 0, 0.367, 0.5664]], "relaxed_in": "r²SCAN+rVV10", "starting_structure": "a measured one from the Crystallography Open Database"}, "values": {"mean_charges_e": {"Tl": 0.62, "Cu": 0.3, "Th": 2.19, "Se": -1.04}, "mean_basin_volumes_Å3": {"Tl": 29.9, "Cu": 14.7, "Th": 21.4, "Se": 31.9}}, "ground_state": {"method": "r²SCAN+rVV10", "program": "our DFT code", "energy_above_hull_meV_per_atom": 0, "magnetic_order": "none"}, "run_times": {"this_property": ["Our DFT code, r²SCAN+rVV10 single point with Bader charges (12 atoms, 144 k-points): 39 s on 4 vCPUs (AMD EPYC)."]}}